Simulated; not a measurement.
{"formula": "Sr2Au3AlSn4", "space_group": "P-4m2", "property": "electric field gradients and quadrupole couplings", "method": {"name": "r²SCAN", "program": "dft", "known_error": "These runs use's own PAW data, which differ from the ground state's."}, "notes": ["The gradients are for atoms at rest. Vzz is the tensor's principal value of largest size. A coupling is the size of eQVzz/h, for the isotope's tabulated quadrupole moment Q (Stone, IAEA, INDC(NDS)-0833, 2021). A site's number counts its element's sites in the structure's order.", "Spin–orbit coupling is left out, which can move the gradients at and beside Au and Sn. In our tests it moved some heavy elements' by next to nothing, and Bi's in Bi₂Se₃ by over half.", "The remaining notes are on the crystal's structure and ground state.", "r²SCAN puts grey tin, the reference for Sn, about 0.1 eV per atom too far below white tin, the metal (against the real difference in Mehl et al., arXiv:2010.07168). So a metal's formation energy can be about 0.1 eV too high for each Sn atom, as our fit to measured intermetallics also finds, with a wide scatter. That changes its energy above the hull only where elemental Sn is a competing phase."], "caution": "Some of these results are doubtful; see the notes after them.", "values": {"sites": {"Sr": {"Vzz_1e21_V_per_m2": 2.77, "asymmetry": 0.13, "isotope": "87Sr", "quadrupole_coupling_size_MHz": 20.4, "highest_NQR_line_MHz": 3.4}, "Au1": {"Vzz_1e21_V_per_m2": -11.9, "asymmetry": 0.0, "Vzz_axis": "along c", "isotope": "197Au", "quadrupole_coupling_size_MHz": 157, "highest_NQR_line_MHz": 78.4}, "Au2": {"Vzz_1e21_V_per_m2": -13.9, "asymmetry": 0.16, "Vzz_axis": "along c (towards a neighbouring Sn)", "isotope": "197Au", "quadrupole_coupling_size_MHz": 183, "highest_NQR_line_MHz": 92.1}, "Al": {"Vzz_1e21_V_per_m2": -2.04, "asymmetry": 0.0, "isotope": "27Al", "quadrupole_coupling_size_MHz": 7.22, "highest_NQR_line_MHz": 2.16}, "Sn1": {"Vzz_1e21_V_per_m2": -14.9, "asymmetry": 0.0}, "Sn2": {"Vzz_1e21_V_per_m2": -15.8, "asymmetry": 0.0}, "Sn3": {"Vzz_1e21_V_per_m2": -4.84, "asymmetry": 0.79}}}, "structure": {"cell": {"a": 4.549, "c": 12.016}, "sites": [["Sr", "2g", 0, 0.5, 0.2499], ["Au", "1a", 0, 0, 0], ["Au", "2g", 0, 0.5, 0.6422], ["Al", "1b", 0.5, 0.5, 0], ["Sn", "1c", 0.5, 0.5, 0.5], ["Sn", "1d", 0, 0, 0.5], ["Sn", "2g", 0, 0.5, 0.8652]], "relaxed_in": "r²SCAN", "starting_structure": "a calculated one from the Alexandria database"}, "ground_state": {"method": "r²SCAN", "program": "dft", "energy_above_hull_meV_per_atom": 41, "magnetic_order": "none"}, "notes_on_the_results": {"notes": ["By Löwdin's projections in the DFT code, Au1's d orbitals hold 9.65 electrons, and dxy + dx²−y² − (dxz + dyz)/2 − dz² is +0.02, with z along the axis of Vzz; Au2's d orbitals hold 9.63 electrons, and dxy + dx²−y² − (dxz + dyz)/2 − dz² is +0.01, with z along the axis of Vzz. These counts move charge from anions to cations, so they compare only between sites with like neighbours, and to about 0.03 electron. A positive imbalance makes Vzz more positive, but uneven p orbitals, which aren't counted, often outweigh it.", "The gradient at Au1 and Au2 is less sure than the known error says. Those of linear gold(I) were 11 to 38% too small, and those of square-planar gold(III) up to 1.9 mm/s off, most of all where the measured one is near zero.", "At Sr, Al, Sn1, Sn2 and Sn3, a coarser mesh of k-points may change the gradient by up to a quarter, or by 0.04 × 10²¹ V/m² where it is small."]}, "run_times": {"this_property": ["r²SCAN single point with electric field gradients (10 atoms, 1,620 k-points): 3.2 min on 4 vCPUs (Intel Xeon).", "r²SCAN single point with electric field gradients on a coarser k-mesh as a check (10 atoms, 768 k-points): 2.0 min on 4 vCPUs (Intel Xeon).", "r²SCAN single point (10 atoms, 384 k-points): 46 s on 4 vCPUs (AMD EPYC).", "Together these used 24 vCPU-minutes."]}}